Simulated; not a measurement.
{"formula": "Ba2Au4GaSi3", "space_group": "P-4m2", "property": "Bader charges", "method": {"name": "r²SCAN, with Bader's analysis of the density", "program": "our DFT code", "known_error": "In our tests on over 100 crystals, our DFT code's and VASP's mean charges of an element differed by 0.01 e in the median, and by about 0.3 e at most, in perchlorates, where our DFT code's match a calculation with all the electrons."}, "notes": ["Sites are numbered by element in the order of the structure's list, and are given only where an element's atoms differ by 0.05 e or more.", "A Bader charge is not an oxidation state: in a salt it's usually smaller, and in an alloy it also counts how the atoms share the space.", "Our own script averages the atoms' charges, and gives any maximum of the density on a bond between two like atoms of a non-metal or metalloid to those atoms.", "Electrons between the atoms, as in an electride, count as an atom's unless the density has a maximum there.", "The values leave out spin–orbit coupling."], "structure": {"cell": {"a": 4.54, "c": 10.483}, "sites": [["Ba", "2g", 0, 0.5, 0.2494], ["Au", "1a", 0, 0, 0], ["Au", "1b", 0.5, 0.5, 0], ["Au", "2g", 0, 0.5, 0.6268], ["Ga", "1c", 0.5, 0.5, 0.5], ["Si", "1d", 0, 0, 0.5], ["Si", "2g", 0, 0.5, 0.8756]], "relaxed_in": "r²SCAN", "starting_structure": "a calculated one from the Alexandria database"}, "values": {"mean_charges_e": {"Ba": 1.29, "Au": -0.94, "Ga": 0.4, "Si": 0.26}, "charges_of_unlike_sites_e": {"Au1": -0.78, "Au2": -0.78, "Au3": -1.1}, "mean_basin_volumes_Å3": {"Ba": 24.1, "Au": 24.8, "Ga": 16.3, "Si": 17.4}}, "ground_state": {"method": "r²SCAN", "program": "our DFT code", "energy_above_hull_meV_per_atom": 41, "magnetic_order": "none"}, "run_times": {"this_property": ["Our DFT code, r²SCAN single point with Bader charges (10 atoms, 384 k-points): 34 s on 4 vCPUs (AMD EPYC)."]}}